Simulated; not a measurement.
{"material": "amorphous Si₇₂Zn₂₈ oxide", "family": "silicate glasses and oxynitrides", "design": {"base": "Si", "second": "Zn", "second_percent": 28, "third": null, "third_percent": 0, "fourth": null, "fourth_percent": 0, "nitrogen": 0}, "nominal_atomic_percent": {"O": 63.24, "Si": 26.47, "Zn": 10.29}, "method": "One cell of this glass, which learned potentials quenched from the melt and DFT then relaxed. One cell's values scatter about the glass's. Springs kept the hot anions from pairing. So fast a quench leaves more disorder than a real glass has, and the composition may really crystallise or unmix. VASP then calculated the cells in r²SCAN+rVV10 at one k-point, without spin. A cell counts as relaxed if no force is over 0.15 eV/Å. A learned potential proposes how the ions follow a strain or a field, and directions in which it slides are pinned. That can leave one cell's modulus a fifth too high. The moduli are Voigt's averages, an upper bound. Neighbours are counted within 1.32 times the cation's usual distance to its three nearest anions, and their means are over the cations. The mean bond length averages each kind of bond's median. The formation energy is from the elements' crystals and molecules, whose runs had their own cutoff and k-meshes, with no correction. The electrons' responses are plain r²SCAN's. The spectrum is of independent electrons on a finer mesh, with the empty bands raised by HSE06's shift. Tauc's line is fitted where α is 30,000 to 200,000 per cm, and no gap is given where it ends well below the cells' lowest transitions. The index is at 633 nm, from ε∞ in a finite field, with that spectrum's dispersion.", "check_against_measurements": {"summary": "Against measurements on dense films and bulk glasses of oxides and oxynitrides, this method's mean error, and its root-mean-square error in a change, were: density 1% low and 5% (45 cases); Young's modulus 18% low and 21% (29 cases); index 1% high and 3% (34 cases); dielectric constant κ 3% low and 37% (76 cases); Tauc gap 13% low and 23% (31 cases, and 1 with no value). Over amorphous materials of all sorts, they were 1% high and 2% for 50 bond lengths, and 1% high and 13% for 53 coordination numbers. No formation energy or thermal conductivity was compared.", "properties": {"density": {"bar": "met", "least_change_taken_as_resolved": "12%"}, "Young's modulus": {"bar": "missed, with an error in a change of 21% (23% among films), against a bar of 11% and 64% for predicting no change", "least_change_taken_as_resolved": "26%"}, "refractive index": {"bar": "missed, with an error in a change of 4.1% among films, against a bar of 3.5% and 19% for predicting no change", "least_change_taken_as_resolved": "7%"}, "dielectric constant κ": {"bar": "missed, with an error in a change of 37% (45% among films), against a bar of 15% and 90% for predicting no change", "least_change_taken_as_resolved": "57%"}, "Tauc gap": {"bar": "missed, with an error in a change of 23%, against a bar of 9% and 39% for predicting no change", "least_change_taken_as_resolved": "26%"}, "mean bond length": {"bar": "missed, with an error in a change of 2.7% among films, against a bar of 2% and 22% for predicting no change", "least_change_taken_as_resolved": "4%"}, "mean coordination number": {"bar": "missed, with an error in a change of 13% (15% among films), against a bar of 10% and 69% for predicting no change", "least_change_taken_as_resolved": "17%"}}}, "atoms_in_the_cell": {"O": 62, "Si": 26, "Zn": 10}, "density_g_per_cm3": 2.757, "youngs_modulus_gpa": 53.07, "mean_coordination": 3.972, "mean_bond_length_angstrom": 1.713, "formation_energy_ev_per_atom": -2.646, "static_dielectric_constant": 5.471, "refractive_index": 1.531, "tauc_gap_ev": 5.045, "bulk_modulus_gpa": 28.744, "shear_modulus_gpa": 22.256, "electronic_dielectric_constant": 2.311, "hse06_gap_between_levels_at_gamma_ev": 5.239, "failures": [], "structure_from_the_learned_potential": {"cubic_cell_side_angstrom": 11.363, "positions_angstrom": {"O": [[3.667, 0.164, 9.678], [9.04, 4.421, 1.774], [4.269, 5.347, 0.795], [6.905, 4.836, 3.703], [2.196, 6.589, 2.191], [6.076, 8.496, 7.533], [0.204, 3.168, 2.363], [10.47, 7.422, 5.38], [6.177, 0.839, 10.336], [4.417, 6.306, 3.444], [8.845, 8.169, 0.676], [5.535, 2.762, 4.611], [1.959, 3.046, 10.677], [6.912, 3.872, 0.344], [2.172, 10.157, 1.743], [3.597, 4.531, 5.163], [4.533, 2.672, 9.463], [3.457, 1.898, 5.699], [10.396, 2.1, 4.39], [2.501, 10.871, 4.761], [10.21, 8.798, 3.034], [4.099, 1.706, 0.443], [6.204, 8.013, 0.485], [5.099, 6.5, 6.026], [8.73, 3.813, 9.854], [7.282, 2.503, 2.624], [7.089, 10.745, 8.364], [8.887, 2.155, 0.542], [3.984, 0.905, 3.181], [2.562, 7.018, 5.319], [0.822, 8.112, 0.712], [9.772, 4.744, 4.299], [1.295, 0.979, 9.032], [11.127, 5.779, 7.392], [6.319, 4.531, 9.167], [7.768, 6.156, 10.694], [1.625, 10.141, 10.548], [7.64, 9.143, 2.815], [10.966, 6.231, 2.395], [2.917, 4.114, 2.525], [5.077, 10.37, 1.185], [7.716, 8.535, 9.671], [6.668, 8.085, 4.924], [8.731, 1.134, 9.504], [0.224, 9.753, 4.989], [10.921, 2.486, 10.279], [0.725, 5.506, 0.152], [1.609, 1.854, 3.988], [0.953, 4.458, 5.601], [8.53, 6.753, 2.898], [5.328, 9.452, 9.935], [6.491, 10.768, 4.476], [6.723, 2.053, 8.116], [8.038, 2.925, 5.138], [7.654, 6.472, 6.832], [4.973, 3.668, 7.078], [10.098, 3.482, 6.624], [11.3, 0.391, 2.531], [8.855, 9.527, 5.163], [3.495, 8.526, 0.182], [2.151, 10.059, 7.98], [0.913, 3.435, 8.17]], "Si": [[7.412, 4.633, 10.352], [1.012, 2.496, 9.495], [9.614, 5.464, 2.853], [8.003, 3.229, 1.376], [7.612, 7.71, 11.06], [3.487, 5.593, 2.163], [2.172, 10.983, 9.263], [9.594, 3.296, 5.093], [6.526, 9.306, 8.861], [9.323, 2.378, 10.356], [8.887, 8.252, 2.279], [2.008, 9.187, 0.439], [2.953, 1.001, 4.427], [7.202, 0.828, 9.066], [4.41, 3.206, 5.655], [7.415, 9.5, 4.408], [0.821, 6.579, 1.301], [0.107, 1.795, 3.202], [6.92, 3.301, 4.025], [10.285, 8.872, 4.696], [5.663, 3.241, 8.442], [0.141, 4.238, 6.998], [5.013, 9.114, 0.147], [4.607, 1.288, 10.332], [3.853, 6.151, 5.049], [6.411, 7.359, 6.434]], "Zn": [[1.029, 10.398, 3.292], [1.711, 3.891, 3.948], [1.635, 10.121, 6.266], [0.815, 6.515, 5.705], [3.365, 0.25, 1.433], [9.458, 6.392, 6.768], [5.522, 11.092, 2.945], [0.657, 3.717, 0.646], [6.463, 6.589, 3.535], [3.589, 3.621, 0.363]]}}, "structure_relaxed_by_dft": {"cubic_cell_side_angstrom": 11.269, "positions_angstrom": {"O": [[3.734, 0.215, 9.529], [8.933, 4.35, 1.744], [4.276, 5.347, 0.767], [6.8, 4.796, 3.542], [2.141, 6.529, 2.148], [5.992, 8.427, 7.466], [0.188, 3.112, 2.347], [10.328, 7.334, 5.37], [6.221, 0.852, 10.265], [4.337, 6.281, 3.406], [8.832, 8.174, 0.666], [5.4, 2.785, 4.552], [2.016, 3.001, 10.566], [6.839, 3.792, 0.285], [2.162, 10.031, 1.788], [3.477, 4.527, 5.128], [4.591, 2.732, 9.471], [3.377, 1.883, 5.71], [10.216, 2.06, 4.342], [2.518, 10.729, 4.735], [10.152, 8.739, 3.061], [4.116, 1.679, 0.475], [6.201, 7.936, 0.514], [5.01, 6.451, 5.974], [8.734, 3.775, 9.782], [7.174, 2.421, 2.592], [7.028, 10.66, 8.253], [8.815, 2.074, 0.531], [3.925, 0.939, 3.172], [2.485, 7.036, 5.277], [0.793, 8.044, 0.652], [9.641, 4.712, 4.265], [1.335, 0.93, 8.906], [11.03, 5.713, 7.389], [6.361, 4.571, 9.03], [7.799, 6.103, 10.664], [1.721, 10.11, 10.506], [7.595, 9.145, 2.803], [10.839, 6.171, 2.337], [2.883, 4.067, 2.464], [5.051, 10.297, 1.194], [7.668, 8.457, 9.568], [6.584, 8.043, 4.868], [8.732, 1.112, 9.356], [0.223, 9.656, 5.044], [10.9, 2.42, 10.229], [0.695, 5.427, 0.097], [1.532, 1.796, 4.005], [0.879, 4.411, 5.522], [8.43, 6.729, 2.85], [5.287, 9.372, 9.873], [6.406, 10.744, 4.486], [6.685, 2.062, 8.018], [7.881, 2.938, 5.106], [7.556, 6.386, 6.754], [4.885, 3.678, 7.039], [9.963, 3.438, 6.592], [11.158, 0.328, 2.517], [8.759, 9.479, 5.178], [3.494, 8.402, 0.234], [2.253, 9.885, 7.941], [0.928, 3.366, 8.073]], "Si": [[7.414, 4.606, 10.256], [1.061, 2.438, 9.398], [9.485, 5.417, 2.812], [7.907, 3.148, 1.346], [7.607, 7.664, 10.977], [3.449, 5.553, 2.117], [2.254, 10.876, 9.172], [9.448, 3.27, 5.061], [6.466, 9.233, 8.781], [9.299, 2.323, 10.269], [8.831, 8.238, 2.27], [2.017, 9.093, 0.463], [2.904, 0.978, 4.427], [7.191, 0.832, 8.951], [4.3, 3.21, 5.627], [7.331, 9.474, 4.396], [0.777, 6.511, 1.241], [0.052, 1.735, 3.189], [6.793, 3.281, 3.956], [10.18, 8.803, 4.725], [5.658, 3.274, 8.365], [0.113, 4.181, 6.944], [4.998, 9.024, 0.18], [4.651, 1.297, 10.274], [3.764, 6.14, 4.998], [6.329, 7.297, 6.366]], "Zn": [[0.997, 10.261, 3.308], [1.63, 3.856, 3.855], [1.715, 9.911, 6.233], [0.77, 6.457, 5.683], [3.302, 0.255, 1.443], [9.355, 6.315, 6.773], [5.497, 11.087, 2.914], [0.675, 3.643, 0.63], [6.384, 6.567, 3.454], [3.645, 3.618, 0.271]]}}, "run_times": ["melt and quench on the learned potential PET-MAD-S 1.6 (with VASP's single points, to correct its pressure), 6 runs (98 to 100 atoms): 4,574 to 8,968 s each on 4 vCPUs (AMD EPYC, Intel Xeon).", "r²SCAN+rVV10 relaxation in VASP, 6 runs (98 to 100 atoms): 707 to 2,883 s each on 16 vCPUs (AMD EPYC, Intel Xeon).", "r²SCAN response to a field in VASP, 4 runs (98 atoms): 687 to 1,874 s each on 16 vCPUs (AMD EPYC, Intel Xeon).", "r²SCAN response to a field in VASP (again, by damped steps, as the Born charges had missed their sum rule) (98 atoms): 3,230 s on 16 vCPUs (AMD EPYC).", "r²SCAN+rVV10 force constants in VASP, 4 runs (98 atoms): 1,081 to 1,593 s each on 16 vCPUs (AMD EPYC, Intel Xeon).", "r²SCAN+rVV10 elastic constants in VASP, 6 runs (98 to 100 atoms): 1,708 to 3,886 s each on 16 vCPUs (AMD EPYC, Intel Xeon).", "HSE06 levels in VASP, 4 runs (98 atoms): 146 to 299 s each on 16 vCPUs (AMD EPYC).", "r²SCAN optical spectrum in VASP, 4 runs (98 atoms): 628 to 1,412 s each on 16 vCPUs (AMD EPYC)."]}